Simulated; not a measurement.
{"step": "SiH2F2* → SiH2F* + F*", "face": "Mo₅Si₃(110)", "about": "Part of a network of reactions for the thermal atomic layer deposition of Mo5Si3 on itself. The slab was cut from the crystal at rev-vdW-DF2's lattice (a = 9.661, c = 4.905 Å), and is 6.8 Å thick, with its lowest 39% of atoms held and Si outermost. In rev-vdW-DF2 it had the lowest surface energy of 18 endings of 3 low-index faces that aren't polar, each in its smallest cell, at chemical potentials midway between those of the film's equilibria with its two neighbouring solids. In rev-vdW-DF2's tests of this slab with Cl, CO and an adatom, a finer k-mesh than the energies' moved an energy of adsorption by up to 0.01 eV (0.7%), a wider cell (where the site was the same) by 0.010 eV (0.5%), and more held layers by 0.11 eV (5.8%), where the percentages are of those energies' mean size.", "method": "Plane-wave PAW DFT in our DFT code. rev-vdW-DF2 made the structures and vibrations, from starts that learned potentials proposed, and r²SCAN+rVV10, optB88-vdW and RPBE are single points on those structures. optB88-vdW is close kin to rev-vdW-DF2, so their agreement shows little, and RPBE has no dispersion, so it binds large fragments too weakly. A star marks what is adsorbed. Each fragment is alone in its cell on a clean face, where a film that grows is crowded and rough. Energies are electronic, with no zero-point energy unless they say so. The slab is Mo30Si24, with its lowest 21 atoms held, in a cell of 1.01 nm² by 25 Å, with a dipole correction. Its k-mesh is 2×2 shifted for structures and 3×3 for energies, which are extrapolated from a Gaussian smearing of 0.2 eV. Each energy had a search for lower electronic states. rev-vdW-DF2's also tested for a magnet, and the other methods have spin only where it found one. Wavenumbers are with the slab held still, so by the reduced mass the stretch of a bond to one of its atoms is too low, by up to about half where that atom is much the lighter. Reactants and products are each at their lowest found, and apart, from runs that aren't among those timed here. For a metal complex that any cycle doses, a whole silane, H2, O2, O3 and N2O, that is only among the forms in which it lands from the gas. Free molecules and solids were relaxed in rev-vdW-DF2 too, in cells and meshes of their own, and each method has one cutoff for them and the slab. Atoms count as bonded within 1.22 times the sum of their covalent radii plus 0.1 Å, and hollows of different stacking aren't told apart.", "search": "The learned potential PET-MAD began 18 scans and 40 guesses with the bonds half made, and refined the lowest, which it also tried at 24 other places. Another learned potential climbed from 32 copies of the lowest tops. DFT tried 2 of the lowest paths, and a lower one may exist. Moves between sites and conformers are taken to be faster than the step. One calculator jumped between all these structures, which is the likely cause of any warning on its trajectory's energy.", "known_errors": ["Against 15 barriers of small molecules on Ru, Rh, Ir and NiAl, derived from measurements (three are those of functionals that match molecular beams, one of them RPBE), the mean absolute error was 0.41 eV (46% of the mean size) in rev-vdW-DF2, 0.50 (55%) in r²SCAN+rVV10, 0.35 (39%) in optB88-vdW and 0.16 (18%) in RPBE. On average rev-vdW-DF2 put the 7 from the gas 0.56 eV (77%) too low, the 5 splittings on the surface 0.29 eV (31%) too low and the 3 recombinations 0.28 eV (22%) too high. In rev-vdW-DF2, 29 differences between them of over 0.2 eV (0.87 on average) were 58% off, and 86% had the right sign. So rev-vdW-DF2 missed our pass mark (0.2 eV and 25%, with differences under 50% off and 85% right in sign). RPBE met it. Trends between faces are barely tested. No measured case had a halogen, a precursor or a large ligand, or was on Mo or a silicide.", "A random 162 steps were searched again on PET-MAD alone, about three times as hard and from another seed. In rev-vdW-DF2 its top was over 0.1 eV lower (about 14% of a typical barrier) in 24, and that much higher in 11. Only 10 of the lower ones were converged saddles that lead to the products, and those were at most 0.5 eV lower.", "As a test of the program alone, VASP made r²SCAN+rVV10 single points on the same structures for 1099 steps of smaller fragments without spin. Its barriers differed from our DFT code's by a mean 0.004 eV (0.6% of their mean size), and by at most 0.03."], "outcome": "The top is a saddle that was converged on DFT's forces, with a negative curvature along its mode. DFT relaxations from its two sides gave the structures before and after it. Those could stop at 0.05 eV/Å, so either may be a shelf and no true minimum.", "top_above_the_reactants_eV": {"rev-vdW-DF2": 1.38, "r²SCAN+rVV10": 1.5, "optB88-vdW": 1.42, "RPBE": 1.5, "range": "0.12 eV, 8% of their mean size (0.12 eV without RPBE)"}, "top_above_the_free_molecule_eV": {"rev-vdW-DF2": 0.18, "r²SCAN+rVV10": 0.11, "optB88-vdW": 0.33, "RPBE": 0.94, "range": "0.83 eV, 213% of their mean size (0.22 eV without RPBE)", "signs": "agree"}, "reaction_energy_eV": {"rev-vdW-DF2": 0.0, "r²SCAN+rVV10": 0.09, "optB88-vdW": -0.06, "RPBE": -0.03, "range": "0.15 eV, of values near zero (0.15 eV without RPBE)", "signs": "differ"}, "rates": {"about": "By transition-state theory, at kT/h over the highest in free energy of the top and the two sides, with no tunnelling, diffusion or count of equivalent paths. Where two fragments meet, a constant is per site, and is to be multiplied by both coverages. The adsorbate's atoms vibrate harmonically on a rigid slab, with imaginary modes and those under 50 cm⁻¹ raised to that, which understates the entropy of what is loosely bound.", "°C": [200, 300, 400], "forward": {"rev-vdW-DF2_zero_point_change_to_the_top_eV": -0.06, "rev-vdW-DF2_prefactor_over_the_top_at_300_°C_per_s": "2.8e+12", "log10_rate_constant_per_s": {"rev-vdW-DF2": [-1.7, 0.8, 2.6], "r²SCAN+rVV10": [-2.9, -0.2, 1.7], "optB88-vdW": [-2.1, 0.5, 2.3], "RPBE": [-2.9, -0.2, 1.7], "range": [1.2, 1.0, 0.9], "range_without_RPBE": [1.2, 1.0, 0.9]}}, "backward": {"rev-vdW-DF2_zero_point_change_to_the_top_eV": -0.06, "rev-vdW-DF2_prefactor_over_the_top_at_300_°C_per_s": "1.9e+12", "log10_rate_constant_per_s": {"rev-vdW-DF2": [-1.8, 0.7, 2.4], "r²SCAN+rVV10": [-2.1, 0.4, 2.2], "optB88-vdW": [-2.9, -0.2, 1.7], "RPBE": [-3.5, -0.7, 1.3], "range": [1.7, 1.4, 1.1], "range_without_RPBE": [1.1, 0.9, 0.7]}}, "from_the_gas": {"about": "Of an ideal gas that is trapped at every collision, and then either leaves or takes this step, on 15 sites a nm².", "collisions_per_site_and_s_at_10_Pa": [9800.0, 8900.0, 8200.0], "log10_chance_per_collision": {"rev-vdW-DF2": [-6.0, -5.6, -5.3], "r²SCAN+rVV10": [-5.3, -5.0, -4.8], "optB88-vdW": [-7.5, -6.9, -6.4], "RPBE": [-14.1, -12.3, -11.0], "range": [8.8, 7.3, 6.2], "range_without_RPBE": [2.2, 1.9, 1.6]}}}, "in_rev-vdW-DF2": {"apart": {"SiH2F2*": "Si to 2 Mo; H to 1 Mo (×2)", "F*": "F to 1 Si", "SiH2F*": "Si to 2 Mo; H to 1 Mo"}, "along_the_path": {"before": {"eV_against_the_top_on_the_structures_mesh": -1.32, "parting_F1–Si2_Å": 1.61, "bonded": "Si to 2 Mo; H to 1 Mo (×2)"}, "top": {"eV_against_the_top_on_the_structures_mesh": 0.0, "parting_F1–Si2_Å": 2.43, "bonded": "F to 1 Si; Si to 2 Mo; H to 1 Mo (×2)"}, "after": {"eV_against_the_top_on_the_structures_mesh": -0.26, "parting_F1–Si2_Å": 3.4, "bonded": "F to 1 Si; Si to 2 Mo and 1 Si; H to 1 Mo (×2)"}}, "at_the_top": {"bonds_to_the_slab_Å": {"F1–Si(s)": [1.73], "Si2–Mo(s)": [2.37, 2.38], "H3–Mo(s)": [1.79], "H4–Mo(s)": [1.79]}, "own_bonds_Å": {"Si2–H3": 1.72, "Si2–H4": 1.73, "Si2–F5": 1.59}, "bader_charge_e": -1.0, "bader_charges_e": {"F1": -0.89, "Si2": 1.55, "H3": -0.42, "H4": -0.41, "F5": -0.84}, "work_function_eV": {"clean": 4.92, "with_it": 4.95}, "d_band_centre_of_the_bonded_atoms_when_clean_eV": -0.32, "largest_move_of_a_slab_atom_Å": 0.21, "wavenumbers_cm-1": "129i 74 108 166 201 250 285 447 522 552 884 916 953 1618 1621", "structure_Å": "F1 0.00 0.00 0.96; Si2 -1.79 1.65 1.01; H3 -0.26 2.40 0.84; H4 -2.41 0.05 0.83; F5 -1.92 1.76 2.59; Si(s) 0.15 -0.14 -0.76; Mo(s) -0.76 2.72 -0.85; Mo(s) -2.77 0.55 -0.85"}}, "doubts": ["Some of these results are doubtful; see the notes after them."], "notes_on_the_results": {"doubts": ["On PET-MAD the molecule broke as it landed in 16 of 112 tries, so it probably also has a faster way to split than this one."]}, "run_times": ["a search for a fragment's poses with the learned potential PET-MAD (59 atoms): 822 s on 16 vCPUs (AMD EPYC).", "a search for a step's saddles with the learned potential PET-MAD (59 atoms): 473 s on 16 vCPUs (AMD EPYC).", "rev-vdW-DF2 search for a saddle and its ends in our DFT code, with the learned potential PET-MAD choosing the steps (59 atoms): 484 s on 16 vCPUs (Intel Xeon).", "rev-vdW-DF2 relaxation of a slab in our DFT code (54 atoms): 20 s on 16 vCPUs (AMD EPYC).", "rev-vdW-DF2 single point on a slab in our DFT code, with a search for lower electronic states, 3 runs (54 to 59 atoms): 17 to 171 s each on 16 vCPUs (AMD EPYC, Intel Xeon).", "r²SCAN+rVV10 single point on a slab in our DFT code, with a search for lower electronic states, 2 runs (54 to 59 atoms): 51 to 129 s each on 16 vCPUs (AMD EPYC, Intel Xeon).", "optB88-vdW single point on a slab in our DFT code, with a search for lower electronic states, 2 runs (54 to 59 atoms): 41 to 61 s each on 16 vCPUs (Intel Xeon).", "RPBE single point on a slab in our DFT code, with a search for lower electronic states, 2 runs (54 to 59 atoms): 24 to 41 s each on 16 vCPUs (AMD EPYC, Intel Xeon).", "searches for saddles and their ends with a learned potential, and not DFT (59 atoms): 21 s on one shared H100.", "rev-vdW-DF2 force constants of an adsorbate by finite differences in our DFT code (59 atoms): 390 s on 16 vCPUs (AMD EPYC)."]}